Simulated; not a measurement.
{"formula": "WMoTe2Se2", "space_group": "P3m1", "property": "relaxed structure and formation energy", "method": {"name": "r²SCAN+rVV10", "program": "our DFT code", "known_error": "On layered crystals in our tests, it missed measured formation enthalpies by 0.08 eV per atom and volumes by 1.9% on average. Its competing phases and elements may have used any of our builds. Put on one zero, their energies agreed within 0.13 meV per atom in nine of ten, but about one magnetic run in fifty ended in another state."}, "notes": ["A learned potential took the relaxation's first steps, and DFT finished it. No distortion of lower symmetry was looked for, except any that an order of spins or orbitals brings, so the crystal may be unstable against one.", "The values with spin–orbit coupling rest on a further run, with no atom moved. All the others leave it out. In our tests on six compounds, our DFT code and VASP differed by 0.01 eV per atom on average in the coupling's effect on the formation energy.", "The hull is built from a list of measured and predicted phases of these elements, in the same method. Most of those were relaxed by a learned potential and then loosely by DFT, which in a few left the potential's cell as it was.", "In our tests the cohesive energies of 22 transition metals missed by 0.4 eV per atom on average, and a compound carries its elements' errors in proportion.", "A label such as W1 counts that element's sites, in the structure's order.", "The formation energy is relative to bcc W, bcc Mo, trigonal Te and trigonal Se.", "Its two gaps alone don't show whether spin–orbit coupling has inverted the bands.", "With spin–orbit coupling a gap in r²SCAN+rVV10 is usually too narrow, unless the bands are inverted, so it needn't be nearer the real one than the gap without."], "caution": "Some of these results are doubtful; see the notes after them.", "structure": {"cell": {"a": 3.415, "c": 27.367}, "sites": [["W", "1a", 0, 0, 0], ["W", "1a", 0, 0, 0.4855], ["Mo", "1b", "1/3", "2/3", 0.2361], ["Mo", "1b", "1/3", "2/3", 0.7497], ["Te", "1a", 0, 0, 0.6823], ["Te", "1a", 0, 0, 0.817], ["Te", "1b", "1/3", "2/3", 0.4179], ["Te", "1b", "1/3", "2/3", 0.5531], ["Se", "1a", 0, 0, 0.1769], ["Se", "1a", 0, 0, 0.2954], ["Se", "1b", "1/3", "2/3", 0.0594], ["Se", "1b", "1/3", "2/3", 0.9406]], "relaxed_in": "r²SCAN+rVV10", "before_relaxation": {"source": "a calculated one from the Alexandria database", "space_group": "P3m1", "cell": {"a": 3.435, "c": 29.09}, "sites": [["W", "1a", 0, 0, 0], ["W", "1a", 0, 0, 0.4885], ["Mo", "1b", "1/3", "2/3", 0.2404], ["Mo", "1b", "1/3", "2/3", 0.7499], ["Te", "1a", 0, 0, 0.686], ["Te", "1a", 0, 0, 0.8137], ["Te", "1b", "1/3", "2/3", 0.4243], ["Te", "1b", "1/3", "2/3", 0.5527], ["Se", "1a", 0, 0, 0.1841], ["Se", "1a", 0, 0, 0.2966], ["Se", "1b", "1/3", "2/3", 0.0564], ["Se", "1b", "1/3", "2/3", 0.9435]]}}, "values": {"formation_energy_eV_per_atom": -0.407, "energy_above_hull_meV_per_atom": 53, "cohesive_energy_eV_per_atom": 4.54, "band_gap_eV": 0.4, "gap_is_direct": true, "least_direct_gap_eV": 0.4, "density_g_per_cm3": 8.33, "volume_Å3_per_atom": 23.04, "magnetic_order": "none", "formation_energy_with_spin_orbit_eV_per_atom": -0.39, "band_gap_with_spin_orbit_eV": 0.19, "least_direct_gap_with_spin_orbit_eV": 0.19, "dimensions_of_bonding": 2, "is_polar": true, "nearest_neighbours_Å": {"Mo–Se": 2.55, "W–Se": 2.56, "Mo–Te": 2.7, "W–Te": 2.7}, "neighbours": {"W1": "6 Se at 2.56 Å and 6 W at 3.42 Å [WSe₆ trigonal prism]", "W2": "6 Te at 2.70 Å and 6 W at 3.42 Å [WTe₆ trigonal prism]", "Mo1": "6 Se at 2.55 Å [MoSe₆ trigonal prism]", "Mo2": "6 Te at 2.70 Å [MoTe₆ trigonal prism]", "Te1 and Te2": "3 Mo at 2.70 Å", "Te3 and Te4": "3 W at 2.70 Å", "Se1 and Se2": "3 Mo at 2.55 Å", "Se3 and Se4": "3 W at 2.56 Å"}, "shortest_distances_of_other_pairs_Å": {"Mo–Mo": 3.42}, "lowest_mixture_of_other_formulas": [{"formula": "MoTe2", "space_group": "P6_3/mmc", "share_of_atoms": 0.5, "formation_energy_eV_per_atom": -0.306, "structure_is_from": "the Materials Project"}, {"formula": "WSe2", "space_group": "P6_3/mmc", "share_of_atoms": 0.5, "formation_energy_eV_per_atom": -0.614, "structure_is_from": "the Materials Project"}], "energy_above_that_mixture_meV_per_atom": 53}, "notes_on_the_results": {"notes": ["With a gap as narrow as this crystal's, r²SCAN+rVV10 can put the wrong valley lowest, as it does in Ge.", "Through its 6 Se, W1 shares edges with 6 W. Through its 6 Te, W2 shares edges with 6 W. Through its 6 Se, Mo1 shares edges with 6 Mo. Through its 6 Te, Mo2 shares edges with 6 Mo.", "The strongest bonds, judged by their lengths, form layers, and the shortest contact between those is Se–Se at 3.77 Å.", "Another structure of this formula, one from the Materials Project in space group P-3m1, lies 19 meV per atom below the crystal. That structure has a formation energy of −0.425 eV per atom and 23.0 Å³ per atom, and is listed with 12 atoms in its primitive cell. On its own mesh of k-points, that structure's gap is 0.7 eV in r²SCAN+rVV10 (a full calculation, which looks between those k-points, may find it up to 1 eV narrower, or closed).", "No moments survive from a start with parallel spins.", "The band gap is direct, at K.", "In r²SCAN+rVV10, a gap as narrow as this crystal's is often half the real one, or less."]}, "run_times": {"relaxation_and_ground_state": ["The learned potential PET-MAD, first guess at the structure, which DFT may not use (12 atoms): 13 s on 4 vCPUs (AMD EPYC).", "Our DFT code, r²SCAN+rVV10 single point, 2 runs (12 atoms): 11 s (64 k-points) and 24 s (49 k-points, spin-polarised) on 4 vCPUs (AMD EPYC).", "Our DFT code, r²SCAN+rVV10 single point (12 atoms, 288 k-points): 12 s on 16 vCPUs (AMD EPYC).", "Our DFT code, r²SCAN+rVV10 relaxation, 3 runs (12 atoms): from 9 s (144 k-points, 2 steps) to 16 s (81 k-points, 8 steps) on 16 vCPUs (AMD EPYC), summing to 37 s.", "Our DFT code, r²SCAN+rVV10 single point with band energies, 2 runs (12 atoms, 144 k-points): 11 s (bands at 23 k-points) and 15 s (bands at 65 k-points) on 16 vCPUs (AMD EPYC).", "Our DFT code, r²SCAN+rVV10+SOC single point with band energies, 2 runs (12 atoms, 64 k-points): 10 s (bands at 8 k-points) and 18 s (with a search for the band edges over many further k-points) on 16 vCPUs (AMD EPYC).", "Together these used 31 vCPU-minutes."]}}